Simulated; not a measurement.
{"formula": "GaCrTiO6", "space_group": "P4_2nm", "property": "Bader charges", "method": {"name": "r²SCAN+U (U = 1 eV on Cr and 1.4 eV on Ti), with Bader's analysis of the density", "program": "our DFT code", "known_error": "In our tests on over 100 crystals, our DFT code's and VASP's mean charges of an element differed by 0.01 e in the median, and by about 0.3 e at most, in perchlorates, where our DFT code's match a calculation with all the electrons."}, "notes": ["A Bader charge is not an oxidation state: in a salt it's usually smaller, and in an alloy it also counts how the atoms share the space.", "Our own script averages the atoms' charges, and gives any maximum of the density on a bond between two like atoms of a non-metal or metalloid to those atoms.", "The remaining notes are on the crystal's structure and ground state.", "r²SCAN+U can choose the wrong magnetic order, or give one to a crystal that really has none."], "caution": "The crystal's structure or ground state is in some doubt; see the notes after the results.", "values": {"mean_charges_e": {"Ga": 2.05, "Cr": 2.24, "Ti": 2.41, "O": -1.12}, "mean_basin_volumes_Å3": {"Ga": 6.9, "Cr": 6.3, "Ti": 6.8, "O": 11.5}}, "structure": {"cell": {"a": 4.483, "c": 8.843}, "sites": [["Ga", "2a", 0, 0, 0], ["Cr", "2a", 0, 0, 0.3315], ["Ti", "2a", 0, 0, 0.6604], ["O", "4c", 0.1941, 0.1941, 0.4967], ["O", "4c", 0.1948, 0.1948, 0.1744], ["O", "4c", 0.2117, 0.2117, 0.8334]], "relaxed_in": "r²SCAN+U (U = 1 eV on Cr and 1.4 eV on Ti)", "starting_structure": "a calculated one from the Alexandria database"}, "ground_state": {"method": "r²SCAN+U", "program": "our DFT code", "energy_above_hull_meV_per_atom": 110, "magnetic_order": "ferromagnetic", "kind_of_order_is_decided_in_this_method": false}, "notes_on_the_results": {"notes": ["The remaining notes are on the crystal's structure and ground state.", "The magnetic order is undecided, since the lowest states are too close to rank with confidence.", "The gap depends on the order: in r²SCAN+U and on the same k-points, another state, with opposed spins and no net moment, has a gap of 0.20 eV.", "In our tests on oxides of tetravalent or pentavalent Cr, so narrow a gap in r²SCAN with a U was typically a quarter of HSE06's. So it may be several times too narrow, though the only one that we could set against measurement was too wide."]}, "run_times": {"this_property": ["Our DFT code, r²SCAN+U single point with Bader charges (18 atoms, 512 k-points, spin-polarised): 56 s on 16 vCPUs (AMD EPYC)."]}}